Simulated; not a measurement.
{"formula": "CsC8", "space_group": "P6/mmm", "property": "optical response and colour of a metal", "method": {"name": "r²SCAN", "program": "dft", "known_error": "In our tests on 21 metals, its reflectance near 633 nm missed the measured one by 4 percentage points in the median, but by 19 to 28 in copper, TiN and AuAl₂, and in an earlier test by 38 in VN."}, "notes": ["The spectrum is that of independent particles, without local fields or spin–orbit coupling. The free electrons' damping isn't calculated, but taken as 0.1 eV. The transitions between bands are smeared by 0.1 eV, and their lifetimes, which would smooth peaks and dips, are left out.", "A reflectance is a flat surface's at normal incidence, and the colour is that of its mirror reflection in daylight. They and ε are means over polarisations. The film is free-standing and has that mean ε, and the sunlight is AM1.5G. The sphere is far smaller than the wavelength, and a value for a range is a mean over photon energy. The dip is the lowest clear local minimum from 390 to 750 nm, and its place is only rough.", "The lowest plasmon is taken as the first energy at which ε₁ rises through zero with an ε₂ under 2, or under 5 if that zero is sharp. The strongest peak of energy loss can lie far higher."], "values": {"unscreened_plasma_energy_of_free_electrons_eV": 3.89, "least_unscreened_plasma_energy_over_polarisations_eV": 0.94, "polarisation_of_plasmon_and_onset": "across c", "lowest_plasmon_eV": 2.35, "interband_onset_eV": null, "width_of_clear_window_above_plasmon_eV": 0.73, "reflectance_percent": {"450 nm": 5, "550 nm": 34, "633 nm": 53, "650 nm": 54}, "permittivity_at_633_nm": {"ε1": -0.85, "ε2": 0.57}, "dip_in_reflectance": {"wavelength_nm": 480, "reflectance_percent": 3}, "interband_ε2": {"0.5 eV": 23, "0.75 eV": 5.0, "1 eV": 2.4, "1.25 eV": 1.1, "1.5 eV": 0.68, "2 eV": 0.35, "3 eV": 0.66, "5 eV": 2.0}, "plasmonic_quality_−ε1/ε2_at_633_nm": 1.5, "colour_CIELAB": {"L*": 63, "a*": 19, "b*": 63, "C*": 66}, "sunlight_absorbed_by_an_opaque_piece_percent": 53, "daylight_through_a_10_nm_film_percent": 95, "width_of_hyperbolic_range_eV": 0.87, "absorption_of_a_small_sphere_in_water_um2_per_um3": {"400 to 700 nm": 25, "700 to 1350 nm": 16}, "mean_interband_ε2_from_800_to_2500_nm": 4.3}, "measured": ["Measured on CsC8 (phase not stated): plasma energy 2 eV (single crystal, along c, approximate, effective Drude value, E parallel to c, polarized optical reflectance)."], "structure": {"cell": {"a": 4.95, "c": 6.047}, "sites": [["Cs", "1a", 0, 0, 0], ["C", "2d", "1/3", "2/3", 0.5], ["C", "6m", 0.1665, 0.333, 0.5]], "relaxed_in": "r²SCAN", "starting_structure": "a calculated one from the Materials Project"}, "ground_state": {"method": "r²SCAN", "program": "dft", "energy_above_hull_meV_per_atom": 0, "magnetic_order": "none"}, "notes_on_the_results": {"notes": ["The free electrons' plasma energy is 3.89 eV (4.7 across c and 0.9 along c). The plasmon is given for light polarised across c, where the crystal conducts best. With the transitions between bands, the lowest plasmon lies at 2.35 eV, where that polarisation's ε₁ rises through zero and ε₂, with the free electrons' part, is 0.42. By axis, the lowest plasmons are: 2.35 eV across c and none under 8 eV (a zero at 0.30 eV is too damped) along c.", "Up to 8 eV, the mean ε₂ of the transitions between bands has local peaks of 25 at 0.5 eV and 5.5 at 4.1 eV. For light polarised across c, the ε₂ of the transitions between bands is already over 1 at 0.3 eV, the lowest energy that is looked at, so no onset is given. But it falls under 1 higher up. Counting only energies below 5 eV, it stays there longest from 1.22 eV, and that stretch ends at 3.08 eV. It stays under 1 from the plasmon up to 3.08 eV, which is a clear window of 0.73 eV.", "At 633 nm, by axis, ε is −2.4 + 0.74i across c and 2.3 + 0.23i along c. Depending on the polarisation, it reflects 77% across c and 4% along c, a contrast of 72 points by the unrounded values.", "Between 0.5 and 5 eV, a small sphere of it in water absorbs with its most prominent peak at 1.83 eV, where its cross-section for each volume is 150 μm² per μm³ and ε is −3.5 + 0.87i for the polarisation that absorbs most. The sphere's plasmon needs ε₁ near −3.5 and a small ε₂.", "From 1.39 eV to 2.26 eV the crystal is hyperbolic: ε₁ is negative for one polarisation and positive for another, and in both larger in size than ε₂. The loss matters least at 1.73 eV, where ε is −4.4 + 0.98i across c and 1.8 + 0.40i along c. Its lower end is set by the positive ε₁, and just beyond it ε is 1.0 + 1.1i along c. Its upper end is set by the negative ε₁, and just beyond it ε is −0.46 + 0.47i across c."]}, "run_times": {"this_property": ["r²SCAN single point with independent-particle optics (9 atoms, 567 k-points, 40 empty bands): 5.7 min on 4 vCPUs (AMD EPYC)."]}}